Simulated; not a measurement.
{"material": "amorphous SiO₂/largely crystalline HfO₂ with an oxide layer of 75% Zr and 25% Lu", "family": "dipole layers between amorphous silica and largely crystalline hafnia", "design": {"dopant": "Zr", "codopant": "Lu", "share": 25}, "added_cations_1e14_per_cm2": {"Lu": 1.81, "Zr": 5.44}, "method": "Learned potentials made this structure. NEP89 quenched the two films, and PET-MAD relaxed them, and then, with every mass set to 25 u, melted the middle of the stack at 5000 K, held it at 3200 K for 4.5 ps, cooled it to 1400 K in 9 ps and then to 100 K, and relaxed it. r²SCAN at 500 eV (PAW, Γ point, dipole correction) then relaxed it for up to 12 steps, towards 0.12 eV/Å. Atoms tagged 0 stayed where the potentials put them, and those tagged 2 moved as one body. The undoped stacks' and crystalline oxides' values were calculated beforehand in the DFT code, with the same PAW files. A threshold shift is the vacuum step of a blank, which is the same stack with a layer of HfO₂, less this stack's.", "check_against_measurements": "This method missed its check: for six elements, differences between mean shifts were 0.32 V off, where 0.25 was allowed and predicting no change gives 0.44. That supports a large change's direction, and not its size. The other quantities are unchecked. No measured shift was compared for Lu. No measured shift was compared for Zr.", "limits": "There is no silicon channel, gate metal or fixed charge, and the layer was put at the interface by hand. The potentials have no explicit long-range electrostatics. PET-MAD's energies favour large dipoles more than r²SCAN's do, so it probably exaggerates differences between layers. The slab's free faces can set its gap. The melt's height is fixed by an assumed volume for each oxide, which the added thickness mostly repeats.", "note": "This is one small glass. Its step scatters from glass to glass by 0.6 to 1.2 V, depending on the layer, so only the mean of many is a prediction. A state's shares are as the DFT code divides it among the atoms, and another division would give other shares.", "zero_of_the_shifts": "The blank only adds HfO₂ to HfO₂, which should shift nothing, yet its vacuum step lies 0.26 ± 0.05 V from that of the stack with no layer, for an unknown cause. So the zero of these shifts is unsure by about that much, and those from the blank were mostly more negative than the measured ones. This layer's mean shift is negative from the blank and positive from the stack with no layer, so the calculation doesn't show which way it moves a threshold.", "threshold_shift_of_all_cells_V": {"mean": -0.093, "standard_error": 0.061, "cells": 127, "mean_from_the_stack_with_no_layer": 0.165}, "r2SCAN": {"vacuum_step_hafnia_less_silica_eV": -1.787, "slab_gap_eV": 3.918, "highest_filled_state_shares": {"O": 0.88, "Si": 0.02, "Hf": 0.0, "Zr": 0.01, "Lu": 0.08}, "lowest_empty_state_shares": {"O": 0.36, "Si": 0.0, "Hf": 0.11, "Zr": 0.51, "Lu": 0.0}, "threshold_shift_V": 0.642, "largest_force_left_eV_per_angstrom": 0.08, "dopants": {"Lu": {"effective_coordination_number": 4.39, "oxygen_bond_angstrom": 2.138, "share_of_its_oxygens_on_Si": 0.33, "share_of_its_oxygens_on_Hf": 0.11}, "Zr": {"effective_coordination_number": 5.38, "oxygen_bond_angstrom": 2.097, "share_of_its_oxygens_on_Si": 0.32, "share_of_its_oxygens_on_Hf": 0.52}}, "Si_O_Si_bridges": 42, "oxygens_on_one_Si": 12, "O_O_bonds": 0}, "structure_from_the_learned_potentials": {"cell_angstrom": [10.5, 10.5, 29.0], "elements": "O O O O O O O O O Si O O Si Si O Si Si Si O O O O O O O Si O O O O O Si O O O O O O O O O O Si Si Si O Si O O O Si O O O Si Si O O Si Si Si O Si O Si Si O O Si O Si Si O Hf O O Hf Hf Hf O O Hf Hf O O O O Hf O O O O Hf Hf Hf Hf Hf O O O O Hf Hf O O O Hf O Hf O O O Hf Hf O O Hf O O Hf O Hf O O O Hf Hf O O O O O O Hf O O O O O O O O O O O Zr O O O Zr Zr Zr O O O O Zr O O O O O Lu O O Zr Lu", "tags": "01101110110101000101001000100111001000011100110111111101000100000100111121112212122111121122111111222112222212221121222222121221111122122212111111111111111111111111111", "positions_angstrom": [[2.528, 2.356, 7.699], [2.827, 8.013, 10.92], [8.969, 10.34, 10.769], [9.384, 2.866, 5.426], [5.109, 0.367, 18.068], [2.599, 2.729, 12.122], [9.77, 10.076, 13.304], [5.701, 1.542, 8.084], [4.012, 2.166, 9.992], [1.598, 7.814, 9.878], [9.777, 0.232, 5.695], [0.662, 6.666, 10.597], [1.121, 2.605, 8.473], [8.485, 10.231, 12.36], [4.651, 5.591, 5.156], [5.046, 5.304, 8.31], [5.757, 1.38, 6.471], [9.684, 9.386, 9.692], [10.267, 6.33, 7.511], [7.568, 8.886, 12.55], [6.161, 8.542, 7.813], [0.676, 4.146, 8.316], [4.525, 9.098, 12.52], [8.3, 8.687, 6.144], [2.06, 7.514, 8.297], [2.782, 2.344, 6.08], [2.895, 0.213, 11.217], [6.246, 7.569, 5.37], [6.214, 5.723, 7.278], [6.653, 7.676, 10.417], [0.788, 9.224, 9.919], [9.523, 6.566, 10.574], [2.756, 3.814, 5.392], [6.211, 10.37, 5.997], [6.53, 2.232, 10.675], [10.495, 1.789, 7.631], [9.468, 9.701, 8.15], [2.093, 6.323, 5.987], [4.251, 1.66, 5.858], [4.724, 9.313, 9.811], [1.355, 2.046, 9.964], [5.996, 6.707, 12.771], [6.706, 8.83, 6.316], [8.045, 3.649, 6.012], [3.76, 9.352, 11.112], [8.172, 3.542, 12.483], [3.29, 5.213, 5.975], [3.296, 10.03, 16.324], [7.512, 0.989, 12.706], [4.738, 6.673, 9.125], [2.714, 1.785, 10.835], [5.566, 4.052, 9.151], [6.857, 6.581, 16.652], [8.579, 6.518, 11.91], [1.117, 7.121, 7.025], [7.004, 2.493, 12.247], [1.428, 1.684, 5.431], [7.371, 4.934, 5.184], [9.78, 4.975, 8.278], [2.256, 3.876, 13.21], [6.162, 5.963, 5.673], [6.855, 2.518, 6.036], [9.676, 9.382, 6.579], [8.59, 4.231, 7.452], [10.389, 1.69, 5.999], [5.605, 8.051, 9.255], [3.717, 4.89, 7.505], [0.492, 8.458, 6.334], [5.349, 7.113, 16.28], [9.176, 5.238, 9.738], [5.496, 2.455, 9.452], [7.159, 7.453, 11.942], [3.536, 9.07, 23.844], [3.35, 4.228, 18.386], [0.054, 0.246, 20.167], [6.373, 3.679, 16.091], [1.787, 2.67, 23.414], [1.788, 7.919, 23.411], [0.01, 4.301, 18.567], [7.039, 6.63, 23.78], [3.525, 2.751, 19.726], [3.536, 5.255, 22.313], [5.287, 7.918, 23.412], [1.526, 2.981, 17.948], [4.741, 1.373, 15.092], [3.948, 2.967, 16.839], [6.203, 2.766, 18.571], [0.041, 0.005, 22.313], [7.543, 1.034, 15.975], [0.011, 8.012, 19.924], [0.035, 3.82, 23.837], [5.286, 9.385, 22.024], [1.738, 1.64, 19.689], [5.242, 1.448, 19.768], [5.22, 6.826, 19.647], [0.021, 9.388, 18.339], [7.057, 4.581, 17.897], [8.732, 8.412, 18.225], [0.038, 6.631, 23.78], [3.538, 1.38, 23.786], [1.788, 4.134, 22.022], [5.89, 1.715, 16.716], [3.476, 9.465, 18.335], [8.79, 9.389, 22.02], [1.789, 1.408, 21.832], [8.79, 6.66, 21.826], [8.787, 2.668, 23.407], [0.038, 9.072, 23.838], [8.91, 1.543, 19.687], [7.034, 3.819, 23.833], [5.284, 1.406, 21.826], [7.038, 1.379, 23.777], [8.628, 7.043, 19.728], [1.788, 6.939, 19.715], [5.287, 6.657, 21.828], [1.863, 0.397, 18.125], [5.286, 2.669, 23.407], [8.787, 4.137, 22.019], [8.793, 1.409, 21.824], [0.037, 5.254, 22.312], [1.79, 6.656, 21.828], [7.038, 0.002, 22.311], [1.729, 5.51, 18.196], [3.537, 3.822, 23.84], [0.034, 2.824, 19.997], [7.036, 5.254, 22.312], [3.537, 0.004, 22.317], [1.79, 8.323, 18.184], [5.25, 8.236, 15.081], [4.734, 7.789, 17.639], [3.472, 5.48, 20.16], [3.512, 0.221, 20.138], [1.79, 9.383, 22.02], [8.789, 7.921, 23.408], [7.098, 0.66, 20.174], [3.537, 6.629, 23.784], [0.038, 1.38, 23.784], [5.285, 4.135, 22.017], [0.507, 1.004, 15.741], [7.038, 9.07, 23.837], [9.415, 0.631, 18.006], [7.181, 5.348, 19.878], [0.013, 5.494, 20.168], [9.028, 5.761, 17.897], [3.504, 5.005, 13.227], [4.075, 9.956, 14.406], [2.657, 3.193, 14.67], [2.682, 8.243, 14.15], [9.073, 7.897, 9.812], [9.284, 1.88, 16.297], [4.147, 6.967, 13.579], [4.732, 3.73, 14.727], [5.128, 5.259, 18.192], [4.589, 5.887, 15.416], [6.837, 7.891, 19.945], [3.608, 8.034, 19.898], [2.451, 1.491, 16.062], [5.725, 3.027, 13.178], [9.536, 3.642, 15.552], [10.327, 8.741, 16.304], [0.829, 4.51, 13.084], [2.414, 0.481, 14.175], [0.801, 9.554, 14.559], [9.236, 6.563, 14.71], [8.741, 3.135, 18.171], [8.874, 7.276, 16.402], [9.382, 4.689, 13.716]]}, "structure_after_r2SCAN": {"cell_angstrom": [10.5, 10.5, 29.0], "elements": "O O O O O O O O O Si O O Si Si O Si Si Si O O O O O O O Si O O O O O Si O O O O O O O O O O Si Si Si O Si O O O Si O O O Si Si O O Si Si Si O Si O Si Si O O Si O Si Si O Hf O O Hf Hf Hf O O Hf Hf O O O O Hf O O O O Hf Hf Hf Hf Hf O O O O Hf Hf O O O Hf O Hf O O O Hf Hf O O Hf O O Hf O Hf O O O Hf Hf O O O O O O Hf O O O O O O O O O O O Zr O O O Zr Zr Zr O O O O Zr O O O O O Lu O O Zr Lu", "tags": "01101110110101000101001000100111001000011100110111111101000100000100111121112212122111121122111111222112222212221121222222121221111122122212111111111111111111111111111", "positions_angstrom": [[2.528, 2.356, 7.699], [2.842, 7.97, 10.898], [8.942, 10.282, 10.749], [9.384, 2.866, 5.426], [5.19, 0.29, 17.881], [2.631, 2.656, 12.093], [9.795, 10.081, 13.253], [5.701, 1.542, 8.084], [4.025, 2.121, 9.979], [1.599, 7.788, 9.873], [9.777, 0.232, 5.695], [0.681, 6.631, 10.592], [1.121, 2.605, 8.473], [8.487, 10.188, 12.339], [4.651, 5.591, 5.156], [5.046, 5.304, 8.31], [5.757, 1.38, 6.471], [9.686, 9.348, 9.679], [10.267, 6.33, 7.511], [7.602, 8.831, 12.584], [6.161, 8.542, 7.813], [0.676, 4.146, 8.316], [4.593, 9.043, 12.428], [8.3, 8.687, 6.144], [2.06, 7.514, 8.297], [2.782, 2.344, 6.08], [2.884, 0.158, 11.171], [6.246, 7.569, 5.37], [6.214, 5.723, 7.278], [6.696, 7.715, 10.399], [0.786, 9.194, 9.937], [9.545, 6.535, 10.555], [2.756, 3.814, 5.392], [6.211, 10.37, 5.997], [6.566, 2.196, 10.624], [10.495, 1.789, 7.631], [9.468, 9.701, 8.15], [2.093, 6.323, 5.987], [4.251, 1.66, 5.858], [4.719, 9.302, 9.763], [1.351, 2.022, 9.954], [6.037, 6.628, 12.702], [6.706, 8.83, 6.316], [8.045, 3.649, 6.012], [3.767, 9.316, 11.062], [8.252, 3.436, 12.423], [3.29, 5.213, 5.975], [3.364, 9.936, 16.183], [7.487, 0.922, 12.668], [4.758, 6.662, 9.148], [2.718, 1.732, 10.796], [5.55, 4.047, 9.155], [6.951, 6.521, 16.483], [8.605, 6.495, 11.886], [1.117, 7.121, 7.025], [7.044, 2.436, 12.185], [1.428, 1.684, 5.431], [7.371, 4.934, 5.184], [9.78, 4.975, 8.278], [2.303, 3.832, 13.141], [6.162, 5.963, 5.673], [6.855, 2.518, 6.036], [9.676, 9.382, 6.579], [8.59, 4.231, 7.452], [10.389, 1.69, 5.999], [5.623, 8.045, 9.248], [3.717, 4.89, 7.505], [0.492, 8.458, 6.334], [5.436, 7.044, 16.141], [9.181, 5.203, 9.741], [5.499, 2.448, 9.44], [7.19, 7.426, 11.916], [3.624, 8.946, 23.665], [3.448, 4.141, 18.23], [0.137, 0.142, 19.994], [6.467, 3.619, 15.946], [1.875, 2.545, 23.235], [1.876, 7.794, 23.233], [0.104, 4.197, 18.372], [7.127, 6.505, 23.602], [3.624, 2.642, 19.547], [3.624, 5.13, 22.135], [5.375, 7.793, 23.234], [1.643, 2.88, 17.776], [4.822, 1.299, 14.967], [4.069, 2.9, 16.689], [6.3, 2.679, 18.425], [0.129, -0.119, 22.134], [7.639, 0.984, 15.797], [0.111, 7.904, 19.771], [0.123, 3.696, 23.659], [5.374, 9.261, 21.846], [1.838, 1.545, 19.524], [5.339, 1.339, 19.588], [5.316, 6.727, 19.49], [0.119, 9.294, 18.196], [7.156, 4.49, 17.732], [8.828, 8.328, 18.087], [0.126, 6.506, 23.601], [3.626, 1.256, 23.608], [1.876, 4.01, 21.843], [5.992, 1.65, 16.554], [3.567, 9.366, 18.176], [8.877, 9.264, 21.842], [1.877, 1.283, 21.653], [8.878, 6.535, 21.647], [8.875, 2.543, 23.228], [0.126, 8.948, 23.659], [8.999, 1.446, 19.512], [7.122, 3.694, 23.654], [5.372, 1.282, 21.647], [7.126, 1.254, 23.598], [8.725, 6.933, 19.566], [1.879, 6.835, 19.543], [5.375, 6.532, 21.65], [1.95, 0.304, 17.971], [5.373, 2.544, 23.228], [8.874, 4.013, 21.84], [8.881, 1.285, 21.646], [0.125, 5.129, 22.133], [1.878, 6.532, 21.65], [7.125, -0.122, 22.132], [1.822, 5.411, 18.029], [3.625, 3.697, 23.661], [0.137, 2.721, 19.808], [7.124, 5.13, 22.133], [3.625, -0.121, 22.139], [1.885, 8.229, 18.029], [5.31, 8.169, 14.952], [4.842, 7.717, 17.505], [3.56, 5.364, 19.99], [3.61, 0.107, 19.969], [1.878, 9.258, 21.841], [8.876, 7.796, 23.23], [7.191, 0.548, 19.996], [3.625, 6.505, 23.605], [0.126, 1.255, 23.605], [5.373, 4.011, 21.839], [0.61, 0.929, 15.6], [7.126, 8.946, 23.658], [9.51, 0.544, 17.835], [7.267, 5.246, 19.727], [0.093, 5.375, 19.984], [9.107, 5.673, 17.736], [3.551, 4.946, 13.132], [4.173, 9.907, 14.297], [2.699, 3.155, 14.603], [2.732, 8.174, 14.016], [9.105, 7.845, 9.76], [9.388, 1.789, 16.142], [4.179, 6.909, 13.465], [4.785, 3.699, 14.635], [5.228, 5.173, 18.035], [4.648, 5.826, 15.311], [6.935, 7.782, 19.784], [3.694, 7.924, 19.748], [2.539, 1.42, 15.946], [5.775, 3.006, 13.092], [9.648, 3.605, 15.508], [10.424, 8.68, 16.167], [0.888, 4.485, 12.984], [2.511, 0.42, 14.048], [0.893, 9.49, 14.414], [9.366, 6.523, 14.577], [8.818, 3.035, 18.026], [8.964, 7.224, 16.26], [9.447, 4.622, 13.646]]}, "run_times": ["melt and quench of 2 cells with the learned potential PET-MAD, 64 runs (167 atoms): 2,313 to 8,141 s each on 4 vCPUs (AMD EPYC, Intel Xeon).", "r²SCAN relaxation, 128 runs (167 atoms): 123 to 738 s each on 16 vCPUs (AMD EPYC, Intel Xeon).", "HSE06 single point, 4 runs (167 atoms): 659 to 696 s each on 16 vCPUs (AMD EPYC)."]}